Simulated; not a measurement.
{"formula": "FeCrV4O12", "space_group": "C2", "property": "magnetic ordering temperature, exchange couplings and magnons", "method": {"name": "r²SCAN+U (U = 2.5 eV on Fe, 1 eV on Cr and 1 eV on V) fit to collinear orders' energies, with a classical Monte Carlo", "program": "The DFT code and UppASD 6.0.2", "known_error": "On oxides and fluorides with a U it was mostly too low, and came within a quarter of the measured ordering temperature for 7 of 9 in our first test but only 1 of 11 in a second, where it gave 0.1 to 2 times the measured one, and it was far too high for a ferromagnetic iodide."}, "notes": ["The couplings are from the energies of collinear orders, with the relaxed crystal held. 24 runs were made, in cells of up to 36 atoms. The k-meshes have 24 to 45 points.", "The Curie–Weiss temperature is much rougher than an ordering temperature, and can have the wrong sign where couplings compete.", "A coupling's neighbours are the number of such pairs that an atom of its first site has, on average.", "With a U the couplings and magnons may still be too strong. Classical spins order too low, which can hide that in the temperature.", "An element's sites are numbered as they come in the structure.", "The remaining notes are on the crystal's structure and ground state.", "In our tests on oxides, the gap in r²SCAN with a U missed measured ones by 0.5 eV on average, and was about as often too wide as too narrow.", "r²SCAN+U can choose the wrong magnetic order, or give one to a crystal that really has none."], "caution": "Some of these results are doubtful; see the notes after them.", "values": {"curie_temperature_K": 114, "mean_field_temperature_K": 182, "curie_weiss_temperature_K": -19, "model_keeps_the_order": true, "magnon_bandwidth_meV": 113, "mean_spins_with_what_they_induce_μB": {"Fe": 5.0, "Cr": 3.0, "V2": 1.0}, "chief_couplings": [{"pair": "Fe–V2", "distance_Å": 3.06, "neighbours": 2, "spins": "opposed", "J_meV": -6.6}, {"pair": "Fe–V2", "distance_Å": 5.28, "neighbours": 2, "spins": "opposed", "J_meV": -2.3}, {"pair": "Fe–V2", "distance_Å": 5.65, "neighbours": 2, "spins": "opposed", "J_meV": -0.8}, {"pair": "Fe–V2", "distance_Å": 5.71, "neighbours": 2, "spins": "opposed", "J_meV": -2.1}, {"pair": "Fe–Cr", "distance_Å": 3.12, "neighbours": 2, "spins": "opposed", "J_meV": -3.0}, {"pair": "Fe–Cr", "distance_Å": 5.74, "neighbours": 2, "spins": "opposed", "J_meV": -1.1}, {"pair": "Cr–V2", "distance_Å": 3.49, "neighbours": 2, "spins": "parallel", "J_meV": 14.0}, {"pair": "Cr–V2", "distance_Å": 3.49, "neighbours": 2, "spins": "parallel", "J_meV": 13.3}, {"pair": "Cr–V2", "distance_Å": 5.24, "neighbours": 2, "spins": "parallel", "J_meV": 0.35}, {"pair": "V2–V2", "distance_Å": 4.62, "neighbours": 2, "spins": "parallel", "J_meV": -0.11}, {"pair": "V2–V2", "distance_Å": 5.46, "neighbours": 2, "spins": "parallel", "J_meV": 0.8}, {"pair": "V2–V2", "distance_Å": 6.04, "neighbours": 1, "spins": "parallel", "J_meV": 0.47}, {"pair": "Fe–Fe", "distance_Å": 5.46, "neighbours": 2, "spins": "parallel", "J_meV": -0.7}, {"pair": "Cr–Cr", "distance_Å": 5.46, "neighbours": 2, "spins": "parallel", "J_meV": 0.38}]}, "structure": {"cell": {"a": 10.23, "b": 8.988, "c": 5.461, "beta": 110.12}, "sites": [["Fe", "2a", 0, 0.0018, 0], ["Cr", "2b", 0, 0.8339, 0.5], ["V", "4c", 0.2111, 0.3166, 0.0348], ["V", "4c", 0.2175, 0.5263, 0.561], ["O", "4c", 0.0998, 0.9878, 0.3859], ["O", "4c", 0.11, 0.8381, 0.8782], ["O", "4c", 0.1316, 0.6852, 0.4602], ["O", "4c", 0.1418, 0.3863, 0.7278], ["O", "4c", 0.1571, 0.4182, 0.2394], ["O", "4c", 0.1686, 0.1288, 0.0572]], "relaxed_in": "r²SCAN+U (U = 2.5 eV on Fe, 1 eV on Cr and 1 eV on V)", "starting_structure": "a calculated one from the Alexandria database"}, "ground_state": {"method": "r²SCAN+U", "program": "dft", "energy_above_hull_meV_per_atom": 48, "magnetic_order": "ferrimagnetic"}, "notes_on_the_results": {"notes": ["They are fitted to E = −Σ J e·e over pairs of unit vectors, so a positive J favours parallel spins. There are 16 couplings, out to 6.0 Å, which take in those of longer bonds. Of the couplings, 2 are too small to tell from none, and taken as none. The fit has no separate term for one bond within that reach, at 6.05 Å, so its coupling is either missing or taken in by others. The fit misses the energies by 0.06 meV per spin, where those energies span 40 meV per spin.", "All of one atom's couplings add up to: Fe +30.5, Cr +64.3, V2 +41.3 meV. In such a sum each counts as positive where it favours this order. In the model, parallel spins lie 16 meV per spin above this order, with the structure held.", "In the model this order is stable against every small turn, so no spiral, canting or other order lies lower.", "The magnons are from linear spin-wave theory without anisotropy, and long waves travel at 7.7 km/s in the fastest direction and 5.2 in the slowest.", "With the same couplings, quantum spins that all had one S would have mean-field and Curie–Weiss temperatures (S + 1)/S times as large as these classical ones. But the model's moments differ in size, and if the real spins do too, no such factor holds."]}, "run_times": {"this_property": ["r²SCAN+U single point, 4 runs (18 atoms, 45 k-points, spin-polarised): 36 to 43 s each on 4 vCPUs (AMD EPYC), summing to 2.6 min.", "r²SCAN+U single point, 20 runs (spin-polarised): from 18 s (18 atoms, 45 k-points) to 50 s (36 atoms, 24 k-points) on 16 vCPUs (AMD EPYC), summing to 12 min.", "UppASD, classical Heisenberg Monte Carlo temperature scan with the model's ground state and spin waves (4 spins and 25 couplings per cell, supercells of some thousands of spins): 31 s on 16 vCPUs (AMD EPYC).", "Together these used 3.6 vCPU-hours."]}}